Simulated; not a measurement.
{"formula": "YSc2N3", "space_group": "P-3m1", "property": "band gap", "method": {"name": "HSE06, without phonons or spin–orbit coupling, but for the values that name the coupling", "program": "dft"}, "values": {"band_gap_eV": 0.91, "gap_type": "indirect", "valence_top_at": "Γ", "conduction_bottom_at": "M", "least_direct_gap_eV": 1.77, "least_direct_gap_at": "M", "band_gap_with_spin_orbit_eV": 0.9}, "structure": {"cell": {"a": 3.278, "c": 8.029}, "sites": [["Y", "1a", 0, 0, 0], ["Sc", "2d", "1/3", "2/3", 0.3404], ["N", "1b", 0, 0, 0.5], ["N", "2d", "1/3", "2/3", 0.8198]], "relaxed_in": "r²SCAN", "starting_structure": "a calculated one from the Open Quantum Materials Database"}, "ground_state": {"method": "r²SCAN", "program": "dft", "energy_above_hull_meV_per_atom": 54, "band_gap_eV": 0.36, "magnetic_order": "none"}, "notes_on_the_results": {"notes": ["The gap with spin–orbit coupling is HSE06's, less the 0.01 eV that the coupling takes from the gap in r²SCAN on this structure."], "on_the_method": {"known_error": "In our tests on 27 semiconductors to which it gave under 1 eV, HSE06 missed the measured gap by 0.2 eV on average."}}, "run_times": {"this_property": ["HSE06 single point with band energies (6 atoms, 243 k-points, bands at 1 k-point): 13 s on 16 vCPUs (AMD EPYC).", "r²SCAN+SOC single point with band energies (6 atoms, 243 k-points, with a search for the band edges over many further k-points): 7 s on 16 vCPUs (AMD EPYC).", "Together these used 5.3 vCPU-minutes.", "Of these, the runs added for a study of the band edges with spin–orbit coupling (methods run: r²SCAN+SOC) used 1.9 vCPU-minutes.", "A calculation may also rest on runs that weren't added for it."]}}